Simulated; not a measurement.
{"formula": "ZrC", "space_group": "Fm-3m", "property": "the formation energy and the cohesive energy", "method": {"name": "the RPA on formation and cohesion, starting from the crystal as relaxed in r²SCAN", "program": "VASP 6.6.1", "as_run": ["VASP calculated the energy by the RPA, with exact exchange, on r²SCAN's orbitals, for the structure that r²SCAN relaxed, and moved no atom."], "by_quantity": ["formation energy: RPA; from hcp Zr", "cohesive energy: RPA"], "in_general": "Exact exchange plus correlation in the random-phase approximation (RPA), on r²SCAN's orbitals, for the relaxed crystal, its elements and most free atoms, without vibrations. It takes metals and magnets. In our tests it missed 41 measured formation enthalpies by 0.05 eV per atom on average, and r²SCAN by 0.07. Twelve light insulators' cohesive energies were 0.1 to 0.4 eV per atom below the measurements in Goldzak et al. (2022). VASP gives the exchange and correlation energies. In a second check, our DFT code repeats them for the crystal and most elements, but no free atom. Our own scripts combine and extrapolate runs with several cutoffs, k-meshes, boxes and frozen cores.", "caveats": ["The error is judged from the changes with the k-mesh and from tests against a second program. The cohesive energy's error also has an allowance for the free atoms, which is largest, and partly a guess, for an open d shell. Both errors leave out the RPA's own error.", "The RPA's orbitals, r²SCAN's and not PBEsol's, were chosen here partly because they matched measured energies and volumes slightly better, in tests that may have included this crystal."]}, "notes": ["VASP calculated the energy by the RPA, with exact exchange, on r²SCAN's orbitals, for the structure that r²SCAN relaxed, and moved no atom.", "The error is judged from the changes with the k-mesh and from tests against a second program. The cohesive energy's error also has an allowance for the free atoms, which is largest, and partly a guess, for an open d shell. Both errors leave out the RPA's own error. Between two forms of one formula the elements cancel, which usually leaves an error of 0.01 to 0.025 eV per atom. The calculations went as far as 216 k-points for ZrC."], "values": {"formation_energy_by_the_RPA_in_eV_per_atom": "-1.0 (from hcp Zr)", "cohesive_energy_by_the_RPA_in_eV_per_atom": 7.52}, "structure": {"cell": {"a": 4.711}, "sites": [["Zr", "4a", 0, 0, 0], ["C", "4b", 0.5, 0.5, 0.5]], "relaxed_in": "r²SCAN", "starting_structure": "a measured one from the Crystallography Open Database"}, "notes_on_the_results": {"notes": ["Formation energy by the RPA: −1.00 ± 0.03 eV per atom, from hcp Zr (space group P6_3/mmc) and graphite (space group P6_3/mmc), whose energies were found beforehand. Solid Zr and C are as r²SCAN+rVV10 relaxed them.", "r²SCAN itself gives a formation energy of −1.003 eV per atom, from ω-Zr (space group P6/mmm, lower in r²SCAN than its usual form). From the RPA's forms of the elements it would give about −1.01.", "Cohesive energy by the RPA: 7.52 ± 0.14 eV per atom, from free atoms, without zero-point motion. For comparison, it gives 5.9 ± 0.3 for hcp Zr and 7.10 for graphite, in eV per atom.", "r²SCAN itself gives a cohesive energy of 7.65 eV per atom."], "on_the_method": {"uncertainty_of_the_calculation": {"formation energy": "0.03 eV per atom", "cohesive energy": "0.14 eV per atom"}}}, "run_times": {"this_calculation": ["Choice of k-meshes: 1 s on 4 vCPUs (AMD EPYC).", "VASP, r²SCAN ground state (2 atoms, 18×18×18 k-mesh): 22 s on 16 vCPUs (AMD EPYC).", "VASP, RPA@r²SCAN total energy with its ground state (2 atoms, 32 k-points, 540 eV cutoff, all bands, 360 eV response cutoff): 84 s on 16 vCPUs (AMD EPYC).", "VASP, RPA@r²SCAN total energy at reduced cutoffs with its ground state, 3 runs (2 atoms, 400 eV cutoff, bands to 220 eV, 150 eV response cutoff): from 34 s (32 k-points) to 1.7 min (6×6×6 k-mesh) on 16 vCPUs (AMD EPYC), summing to 3.2 min.", "Together these used 79 vCPU-minutes."]}}